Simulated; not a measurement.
{"formula": "GeS", "space_group": "I4/m", "property": "effective masses", "method": {"name": "r²SCAN+rVV10 without spin–orbit coupling or phonons, as the bare bands' conductivity masses, averaged over each edge's carriers at 300 K", "program": "The DFT code and BoltzTraP2 26.3.1", "known_error": "In our tests against HSE06 with spin–orbit coupling, r²SCAN's mean masses were 8% off for the electrons of 12 semiconductors and 13% off for the holes of nine, which were mostly too light."}, "notes": ["A carrier's mass is the harmonic mean over directions.", "The distance to the next band is the least at one k-point, among the states within 0.1 eV of the edge.", "Coordinates of k are in the reciprocal axes of the conventional cell.", "The remaining notes are on the crystal's structure and ground state.", "The gap in r²SCAN+rVV10 is typically 20 to 30% too narrow, by our tests."], "values": {"electron_mass_mₑ": 0.61, "electron_masses_by_direction_mₑ": {"in the ab plane": 0.75, "along c": 0.44}, "electron_density_of_states_mass_mₑ": 2.5, "effective_density_of_conduction_states_at_300_K_per_cm3": 9.8e+19, "conduction_bottom_at": "near k = (0.41, 0.17, 0.37)", "distance_to_the_next_conduction_band_eV": 0.51, "hole_mass_mₑ": 1.2, "hole_masses_by_direction_mₑ": {"in the ab plane": 0.84, "along c": 5.3}, "hole_density_of_states_mass_mₑ": 5.5, "effective_density_of_valence_states_at_300_K_per_cm3": 3.3e+20, "valence_top_at": "near k = (0.23, 0.16, 0.05)", "distance_to_the_next_valence_band_eV": 0.13}, "measured": ["Measured on GeS (orthorhombic layered, Pnma): hole mass 2.44 m_e (along c, 77 K, ARPES).", "Measured on GeS (orthorhombic layered, Pnma): hole mass 1.59 m_e (along b, 77 K, ARPES)."], "structure": {"cell": {"a": 10.664, "c": 3.462}, "sites": [["Ge", "8h", 0.1127, 0.2171, 0], ["S", "8h", 0.1379, 0.6625, 0]], "relaxed_in": "r²SCAN+rVV10", "starting_structure": "a calculated one from the Alexandria database"}, "ground_state": {"method": "r²SCAN+rVV10", "program": "dft", "energy_above_hull_meV_per_atom": 120, "magnetic_order": "none"}, "notes_on_the_results": {"notes": ["The remaining notes are on the crystal's structure and ground state.", "Another structure of this formula, a measured one (COD 2107064) in space group Pnma, whose strongest bonds, judged by their lengths, form layers, lies 100 meV per atom below the crystal."]}, "run_times": {"this_property": ["r²SCAN+rVV10 single point with band energies, 2 runs (8 atoms, 81 k-points): 4 s (bands at 2 k-points) and 14 s (bands at 53 k-points) on 4 vCPUs.", "r²SCAN+rVV10 single point with band energies, 5 runs (8 atoms, 81 k-points): from 5 s (bands at 266 k-points) to 14 s (bands at 320 k-points) on 16 vCPUs, summing to 38 s.", "BoltzTraP2, band interpolation and Boltzmann transport (8 atoms, 5 bands, 764 irreducible k-points): 26 s on 4 vCPUs (AMD EPYC).", "Together these used 13 vCPU-minutes."]}}